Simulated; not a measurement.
{"formula": "Mg6AlSn", "space_group": "Amm2", "property": "Bader charges", "method": {"name": "r²SCAN, with Bader's analysis of the density", "program": "our DFT code", "known_error": "In our tests on over 100 crystals, our DFT code's and VASP's mean charges of an element differed by 0.01 e in the median, and by about 0.3 e at most, in perchlorates, where our DFT code's match a calculation with all the electrons."}, "notes": ["Sites are numbered by element in the order of the structure's list, and are given only where an element's atoms differ by 0.05 e or more.", "A Bader charge is not an oxidation state: in a salt it's usually smaller, and in an alloy it also counts how the atoms share the space.", "Our own script averages the atoms' charges, and gives any maximum of the density on a bond between two like atoms of a non-metal or metalloid to those atoms.", "Electrons between the atoms, as in an electride, count as an atom's unless the density has a maximum there.", "The values leave out spin–orbit coupling."], "caution": "The crystal's structure or ground state is in some doubt; see the notes after the results.", "structure": {"cell": {"a": 5.067, "b": 6.362, "c": 10.747}, "sites": [["Mg", "2a", 0, 0, 0], ["Mg", "2a", 0, 0, 0.4971], ["Mg", "4d", 0, 0.2421, 0.2464], ["Mg", "4e", 0.5, 0.2497, 0.9162], ["Al", "2b", 0.5, 0, 0.165], ["Sn", "2b", 0.5, 0, 0.6666]], "relaxed_in": "r²SCAN", "starting_structure": "a calculated one from the Alexandria database"}, "values": {"mean_charges_e": {"Mg": 1.2, "Al": -2.37, "Sn": -2.63}, "charges_of_unlike_sites_e": {"Mg1": 1.1, "Mg2": 1.09, "Mg3": 1.27, "Mg4": 1.24}, "mean_basin_volumes_Å3": {"Mg": 10.1, "Al": 43.1, "Sn": 48.2}, "electrons_outside_the_atoms_per_formula_unit": 2.21}, "ground_state": {"method": "r²SCAN", "program": "our DFT code", "energy_above_hull_meV_per_atom": 91, "magnetic_order": "none"}, "notes_on_the_results": {"notes": ["The density has maxima away from the nuclei, whose 2.21 electrons per formula unit belong to no atom.", "The basins leave out 12% of the cell, where the density is under 0.001 electrons per bohr³ or belongs to no atom.", "The remaining notes are on the crystal's structure and ground state.", "Another structure of this formula, one from Alexandria in space group P4/mmm, lies 54 meV per atom below the crystal."]}, "run_times": {"this_property": ["Our DFT code, r²SCAN single point with Bader charges (8 atoms, 480 k-points): 52 s on 4 vCPUs (Intel Xeon)."]}}